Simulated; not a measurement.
{"subject": "A step of wet etching: the Ge–H bond of Ge(GeH₃)₃–H, attacked in water by ClO⁻, as an oxidant, with 3 further water molecules", "context": "The cluster is a free molecule that stands for one site of germanium, with no lattice to hold it. The etchant is met in alkaline hypochlorite. Clusters and etchants are crossed systematically, so this needn't be a workable etch, and one step's rate isn't a film's etch rate.", "cluster_smiles": "[GeH3][Ge:1]([GeH3])([GeH3])[H:2]", "etchant_smiles": "[O-:3][Cl:4]", "numbered_atoms": "1 is the centre, 2 leaves it, and 3 or an atom like it attacks, and parts from 4. Protons on N, O, S and halogens are free to move, so the names are of the starting forms.", "total_charge": -1, "method": {"search": "A learned potential (OrbMol-v2), with a correction for the solvent that we fitted to DFT, searched at random for the complexes, intermediates and saddles, with protons passing directly or by way of the other molecules. It kept only paths on which the named etchant breaks the named bond, though a water may bind the centre too, and which leave the cluster's other bonds whole. So an attack by another of the molecules, on another bond or on a capping group may be faster. Most of that search ran on a quicker network that we taught to copy the potential, which then refined the lowest. All structures are closed shells, so no path by way of radicals, or of the solid's own electrons and holes, was searched.", "structures_and_vibrations": "B3LYP-D4 in PySCF, in a C-PCM continuum of water with SMD's radii (but at least 2 Å for metals), then converged the lowest candidates, followed each saddle downhill to both its ends by relaxations in short steps, and gave the vibrations, by differences of its forces. Its basis is def2-SVP on H to F, and def2-TZVP on heavier atoms without the main groups' f functions, with diffuse functions on N, chalcogens and halogens. Every structure, vibration and energy here is from DFT or beyond. ", "energies": "Final energies are single points by PySCF, in the def2-TZVPD basis with density fitting, in SMD's continuum of water at 25 °C, with SMD18's radii for Br and I and at least 2 Å for each metal. Elements past Kr have def2's scalar-relativistic core potentials, and there is no other relativity, no spin–orbit coupling and no counterpoise correction. The second continuum is C-PCM, with 1.2 times the van der Waals radii (1.32 Å for H, and at least 2.4 Å for metals) and no surface tensions. The values in a vacuum are on the same structures. There most ions with two or more negative charges don't bind their last electrons, which only the basis holds in. CCSD(T) is a composite estimate of its basis limit in a vacuum, with ωB97M-V's solvation energy added: Hartree–Fock in quadruple zeta, MP2's correlation extrapolated from triple and quadruple zeta (both by PySCF), and Psi4's DLPNO-CCSD(T) less its local MP2 in triple zeta, with its normal cut-offs, but for a tight one on pairs and looser ones on triples. The bases are jun-cc-pV(n+d)Z for H, B to F and Al to Cl, cc-pwCVnZ for the d block, and aug-cc-pwCVnZ less its highest diffuse shell for the heavier p block, with core potentials from Cu on. The d block's outer cores and the heavier p block's d shells are correlated, and other cores are frozen. On 14 small reactions of ours, the local approximation was 0.014 eV (0.6% of their mean size) from canonical CCSD(T) on average, and at most 0.04 eV (3%), and bound every complex a little too weakly.", "charges_and_bond_orders": "Charges, Wiberg's bond orders (both in intrinsic atomic orbitals) and frontier levels are ωB97M-V's in SMD. Atoms are numbered by their lines in that point's own structure, and angles are in degrees.", "free_energies": "A free energy adds to each method's energy the zero-point and thermal terms of a rigid rotor and harmonic oscillator, with Grimme's free-rotor entropy for soft modes, at 1 mol/L. Each state is the lowest arrangement that was found for it, with no symmetry number or entropy of conformers, so values are for one bond. Changes of conformer and of hydrogen bonds, the moves of protons away from an intermediate's centre or within the reactants' and products' complexes, and a metal's uptake of water are all taken to be fast.", "barriers_and_rates": "The barrier is the largest rise in free energy along the path, from the separate reactants, their complex, or any intermediate that is reached before that rise's top. B3LYP-D4, with estimated thermal terms, judges which minima off the path are so reached. But where such a minimum seemed deep enough to raise the barrier, and its way in lay within about 30 kJ/mol of that top, ωB97M-V at 25 °C settles it for all methods. Every method's barrier is along the path that is lowest by ωB97M-V, which needn't be its own lowest. Rates are Eyring's, with no tunnelling or recrossing. The continuum is that of pure water at 25 °C at every temperature, which is a rough stand-in for a hot or concentrated bath, and its own entropy is counted in the energy. Bringing molecules together costs a gas's entropy here, so a barrier from the separate reactants probably grows too fast with temperature, by roughly 15 kJ/mol in 100 K, and these rates give no reliable activation energy."}, "known_errors": "These calculations missed their check against measurements, in every method. On 31 measured rates of molecules in water, ωB97M-V's barriers are 13 kJ/mol (17%) off on average, which is over a hundredfold in rate. It orders 49 of 53 clearly different pairs of molecules' rates rightly, but its differences are about as far off as the measured ones are large. Against 19 etch rates of Si, Ge and their compounds, each taken as one site's barrier, it's 27 kJ/mol (30%) off, and orders only 16 of 21 clear pairs rightly, so it doesn't predict selectivities. Its 22 activation energies are 30 kJ/mol (51%) too low on average. No molecule tested an oxidation, fluoride's attack on Si, or any bond of Si or Ge but Si–O, and nothing tested HfO₂, ZrO₂, a low-k film or any III–V compound but AlN. For bonds of Ge, ωB97M-V rightly makes SiGe slower than Si in TMAH, but with a barrier 40 kJ/mol (46%) too high. That of Ge in H₂O₂ is 57 (83%) too high, which wrongly makes it slower than Si there, though it really etches far faster. The products' complex is the lowest oxidised form that was found, which may lie further steps beyond the last saddle. The search sought only the transfer of the oxidant's O, and not of its Cl, which may be much faster. In our own tests, three new searches in place of the one, with an earlier and less thorough way of following them up, moved 102 barriers by 4 kJ/mol (6%) on average, 13 of them by over 10, and by at most 26. Converging and vibrating the structures again in a triple-zeta basis on every atom moved 21 smaller cases' barriers by 1.2 kJ/mol (1.4%) on average, and by at most 4. The forces leave out the grid's response. Adding it, on a finer grid, moved 34 structures' free energies by 0.3 kJ/mol on average (0.4% of a typical barrier), and by at most 3.", "separate_reactants": {"about": "The zero of every level is the cluster alone at 1 mol/L, and the etchant together with its waters at 1 mol/L, each in the continuum.", "cluster": {"centre": "Ge2", "centre's_charge": 0.02, "centre's_neighbours": [{"atoms": "Ge2–H8", "group": "H, which leaves", "length_ang": 1.548, "bond_order": 0.96, "charge": -0.07}, {"atoms": "Ge2–Ge1", "group": "GeH₃", "length_ang": 2.437, "bond_order": 0.99, "charge": 0.28, "angle_from_the_leaving_atom": 109}, {"atoms": "Ge2–Ge3", "group": "GeH₃", "length_ang": 2.438, "bond_order": 0.99, "charge": 0.28, "angle_from_the_leaving_atom": 109}, {"atoms": "Ge2–Ge4", "group": "GeH₃", "length_ang": 2.438, "bond_order": 0.99, "charge": 0.28, "angle_from_the_leaving_atom": 109}], "highest_filled_eV": -9.278, "lowest_empty_eV": 1.232}, "etchant_with_its_waters": {"molecules": "OCl⁻ + 3 H₂O", "highest_filled_eV": -9.177, "imaginary_modes_counted_as_real_per_cm": ["35i"]}}, "mechanism": "oxidation in one step", "lowest_path_found": [{"point": "the reactants' complex", "molecules": "Ge₄H₁₀ + OCl⁻ + 3 H₂O", "free_energy_at_25_C_kJ_per_mol": {"ωB97M-V": 29.2, "PBE0-D3(BJ)": 29.2, "r²SCAN-D4": 29.4, "LC-ωPBE-D3(BJ)": 29.5, "ωB97M-V in C-PCM": 45.2}, "energy_without_thermal_terms_by_ωB97M-V_kJ_per_mol": -28.5, "centre": "Ge2", "centre's_charge": 0.02, "centre's_neighbours": [{"atoms": "Ge2–H5", "group": "H, which leaves", "length_ang": 1.55, "bond_order": 0.96, "charge": -0.07}, {"atoms": "Ge2–Ge1", "group": "GeH₃", "length_ang": 2.437, "bond_order": 0.99, "charge": 0.28, "angle_from_the_leaving_atom": 107}, {"atoms": "Ge2–Ge3", "group": "GeH₃", "length_ang": 2.439, "bond_order": 0.99, "charge": 0.28, "angle_from_the_leaving_atom": 107}, {"atoms": "Ge2–Ge4", "group": "GeH₃", "length_ang": 2.438, "bond_order": 0.99, "charge": 0.28, "angle_from_the_leaving_atom": 107}], "imaginary_modes_counted_as_real_per_cm": ["19i"]}, {"point": "saddle 1", "what": "Between the two ends of its descents, Ge2–O6 forms, H5–O6 forms, Ge2–H5 breaks and O6–Cl7 breaks.", "unstable_mode_per_cm": "623i", "that_mode_mostly_changes": ["H5–O6", "Ge2–H5"], "free_energy_at_25_C_kJ_per_mol": {"ωB97M-V": 108.9, "PBE0-D3(BJ)": 84.4, "r²SCAN-D4": 58.5, "LC-ωPBE-D3(BJ)": 130.0, "ωB97M-V in C-PCM": 115.6}, "energy_without_thermal_terms_by_ωB97M-V_kJ_per_mol": 65.5, "centre": "Ge2", "centre's_charge": 0.04, "centre's_neighbours": [{"atoms": "Ge2–H5", "group": "H, which leaves", "length_ang": 1.636, "bond_order": 0.67, "charge": 0.05}, {"atoms": "Ge2–Ge1", "group": "GeH₃", "length_ang": 2.437, "bond_order": 0.98, "charge": 0.29, "angle_from_the_leaving_atom": 106}, {"atoms": "Ge2–Ge3", "group": "GeH₃", "length_ang": 2.437, "bond_order": 0.98, "charge": 0.29, "angle_from_the_leaving_atom": 106}, {"atoms": "Ge2–Ge4", "group": "GeH₃", "length_ang": 2.437, "bond_order": 0.98, "charge": 0.29, "angle_from_the_leaving_atom": 105}, {"atoms": "Ge2–O6", "group": "O(Cl)", "length_ang": 2.982, "bond_order": 0.11, "charge": -0.66, "hydrogen_bonds_accepted": 3, "angle_from_the_leaving_atom": 1}], "other_changing_bonds": [{"atoms": "H5–O6", "length_ang": 1.346, "bond_order": 0.27}, {"atoms": "O6–Cl7", "length_ang": 1.987, "bond_order": 0.69}], "other_imaginary_modes_counted_as_real_per_cm": ["11i"]}, {"point": "the products' complex", "molecules": "Ge₄H₁₀O + Cl⁻ + 3 H₂O", "free_energy_at_25_C_kJ_per_mol": {"ωB97M-V": -311.7, "PBE0-D3(BJ)": -308.2, "r²SCAN-D4": -310.0, "LC-ωPBE-D3(BJ)": -309.1, "ωB97M-V in C-PCM": -309.2}, "energy_without_thermal_terms_by_ωB97M-V_kJ_per_mol": -386.2, "centre": "Ge2", "centre's_charge": 0.45, "centre's_neighbours": [{"atoms": "Ge2–H5", "group": "H(O), which leaves", "length_ang": 2.385, "bond_order": 0, "charge": 0.37}, {"atoms": "Ge2–Ge1", "group": "GeH₃", "length_ang": 2.447, "bond_order": 0.96, "charge": 0.26}, {"atoms": "Ge2–Ge3", "group": "GeH₃", "length_ang": 2.438, "bond_order": 0.97, "charge": 0.28}, {"atoms": "Ge2–Ge4", "group": "GeH₃", "length_ang": 2.445, "bond_order": 0.95, "charge": 0.27}, {"atoms": "Ge2–O6", "group": "OH", "length_ang": 1.851, "bond_order": 0.71, "charge": -0.83, "hydrogen_bonds_accepted": 2}]}], "barrier": {"at_25_C_kJ_per_mol": {"ωB97M-V": 108.9, "PBE0-D3(BJ)": 84.4, "r²SCAN-D4": 58.5, "LC-ωPBE-D3(BJ)": 130.0, "ωB97M-V in C-PCM": 115.6}, "range_over_the_methods_kJ_per_mol": 71.5, "that_range_as_percent_of_ωB97M-V's_barrier": 66, "by_ωB97M-V_it_runs": "from the separate reactants to saddle 1", "its_parts_by_ωB97M-V_kJ_per_mol": {"energy_in_a_vacuum": 51.2, "the_continuum": 14.3, "zero_point_energy": -4.5, "thermal_enthalpy": 4.4, "minus_T_times_entropy": 43.4}, "the_same_rise_by_the_structures'_B3LYP-D4_kJ_per_mol": 72.8}, "rates": [{"celsius": 25, "barrier_by_ωB97M-V_kJ_per_mol": 108.9, "log10_of_the_rate_per_second_with_1_mol_per_L_of_etchant": {"ωB97M-V": -6.3, "PBE0-D3(BJ)": -2.0, "r²SCAN-D4": 2.5, "LC-ωPBE-D3(BJ)": -10.0, "ωB97M-V in C-PCM": -7.5}, "log10_of_the_dilute_rate_constant_from_the_separate_reactants_by_ωB97M-V_L_per_mol_s": -6.3}, {"celsius": 80, "barrier_by_ωB97M-V_kJ_per_mol": 117.6, "log10_of_the_rate_per_second_with_1_mol_per_L_of_etchant": {"ωB97M-V": -4.5, "PBE0-D3(BJ)": -0.9, "r²SCAN-D4": 2.9, "LC-ωPBE-D3(BJ)": -7.6, "ωB97M-V in C-PCM": -5.5}}], "net_reaction": {"about": "That bond's reaction with the neutral reagent, between separate molecules in the continuum with no explicit water, each at 1 mol/L but for water, which is pure. The path's own products may differ from these, as by taking up water. Against eight measured equilibria, ωB97M-V's net reactions are 28 kJ/mol (109%) too favourable for the four in which HF replaces a borate's OH, and 6 (47%) off on average for the rest.", "smiles": "OCl + [GeH3][GeH]([GeH3])[GeH3] >> Cl + [OH][Ge]([GeH3])([GeH3])[GeH3]", "free_energy_at_25_C_kJ_per_mol": {"ωB97M-V": -263.5, "PBE0-D3(BJ)": -260.2, "r²SCAN-D4": -263.9, "LC-ωPBE-D3(BJ)": -267.4, "CCSD(T)": -267.2, "ωB97M-V in C-PCM": -257.8}, "energy_without_thermal_terms_by_ωB97M-V_kJ_per_mol": -268.5}, "starts_in_the_search": 8283, "doubts": ["Some of these results are doubtful; see the notes after them."], "series": ["Ge–H, with H or GeH₃ on the centre, in which what changes is the number of GeH₃ groups on the centre", "Ge–H, with OH or GeH₃ on the centre, in which what changes is the number of GeH₃ groups on the centre", "Ge–H, with F or GeH₃ on the centre, in which what changes is the number of GeH₃ groups on the centre", "Ge–H, with SiH₃ or GeH₃ on the centre, in which what changes is the number of GeH₃ groups on the centre", "M–H with three M′H₃ groups, in which what changes is the elements M and M′", "Ge(GeH₃)₃–H with each etchant"], "structures_ang": {"the separate cluster": ["Ge -1.952 -0.707 1.010", "Ge -0.328 0.468 -0.377", "Ge 1.312 1.591 1.034", "Ge 0.790 -1.099 -1.873", "H -2.678 0.264 1.966", "H -1.239 -1.776 1.866", "H -3.017 -1.417 0.147", "H -1.069 1.530 -1.226", "H 0.633 2.601 1.985", "H 2.067 0.556 1.895", "H 2.350 2.356 0.183", "H 1.827 -0.380 -2.762", "H 1.528 -2.177 -1.052", "H -0.224 -1.810 -2.795"], "the reactants' complex": ["Ge -0.928 -1.807 0.326", "Ge 1.316 -1.593 -0.601", "Ge 1.201 -1.479 -3.034", "Ge 2.592 0.287 0.281", "H 2.093 -2.884 -0.237", "O -1.131 2.057 1.068", "Cl -1.132 3.718 1.438", "O 0.090 0.842 3.101", "O -0.775 1.875 -1.568", "O -3.557 1.071 1.550", "H -1.536 -3.164 -0.094", "H -0.918 -1.757 1.870", "H -1.853 -0.691 -0.192", "H 0.473 -2.712 -3.614", "H 0.434 -0.220 -3.490", "H 2.615 -1.422 -3.653", "H 1.826 1.616 0.147", "H 3.917 0.418 -0.505", "H 2.944 0.068 1.767", "H 0.070 -0.100 2.877", "H -0.357 1.288 2.326", "H -0.891 1.921 -0.576", "H -0.332 1.029 -1.727", "H -2.651 1.457 1.367", "H -3.511 0.181 1.171"], "saddle 1": ["Ge -2.200 -1.848 -0.508", "Ge 0.054 -0.923 -0.475", "Ge 1.575 -2.173 0.961", "Ge 0.969 -0.556 -2.704", "H -0.083 0.566 0.189", "O -0.141 1.793 0.739", "Cl -0.232 3.614 1.531", "O 2.570 1.741 0.584", "O -1.961 2.241 -1.220", "O -0.927 0.479 2.972", "H -2.790 -1.883 0.917", "H -3.124 -0.998 -1.403", "H -2.177 -3.289 -1.061", "H 1.822 -3.581 0.378", "H 2.934 -1.447 1.061", "H 0.994 -2.325 2.381", "H 0.026 0.336 -3.537", "H 1.144 -1.901 -3.441", "H 2.346 0.132 -2.615", "H 2.776 0.795 0.545", "H 1.577 1.770 0.648", "H -1.293 2.116 -0.492", "H -2.110 3.197 -1.260", "H -1.108 1.151 3.644", "H -0.641 0.993 2.167"], "the products' complex": ["Ge 0.442 -2.299 1.305", "Ge -1.072 -0.820 0.076", "Ge -2.836 0.147 1.453", "Ge -1.864 -1.818 -2.011", "H 0.800 0.370 -0.803", "O -0.051 0.654 -0.385", "Cl 3.551 2.742 -0.272", "O 0.497 3.287 -1.172", "O 1.399 1.612 1.832", "O 2.433 0.022 -1.371", "H -0.180 -3.703 1.464", "H 1.772 -2.436 0.533", "H 0.750 -1.737 2.708", "H -3.774 -0.968 1.955", "H -2.222 0.867 2.671", "H -3.663 1.163 0.640", "H -2.689 -0.796 -2.822", "H -0.668 -2.275 -2.874", "H -2.752 -3.043 -1.713", "H 0.139 2.413 -0.908", "H 1.447 3.217 -0.937", "H 2.133 1.998 1.309", "H 0.799 1.264 1.135", "H 2.729 -0.693 -0.786", "H 2.882 0.833 -1.028"]}, "notes_on_the_results": {"doubts": ["The structures' own method gives a barrier 36 kJ/mol lower, so ωB97M-V's own saddle may lie elsewhere."]}, "run_times": ["search by a learned potential (OrbMol-v2) plus a model of solvation (25 atoms): 878 s on 32 vCPUs (AMD EPYC).", "convergence of saddles, with the descents to their ends, by B3LYP-D4 in C-PCM water, in PySCF (25 atoms): 1,657 s on 16 vCPUs (AMD EPYC).", "relaxation of the lowest candidates by B3LYP-D4 in C-PCM water, in PySCF, 2 runs (25 atoms): 649 to 656 s each on 16 vCPUs (Intel Xeon).", "vibrations by B3LYP-D4 in C-PCM water, in PySCF, 3 runs (25 atoms): 684 to 907 s each on 32 vCPUs (AMD EPYC, Intel Xeon).", "search by a learned potential (OrbMol-v2) plus a model of solvation, 3 runs (11 to 15 atoms): 23 to 164 s each on 16 vCPUs (AMD EPYC).", "relaxation of the lowest candidates by B3LYP-D4 in C-PCM water, in PySCF, 2 runs (14 to 15 atoms): 34 to 80 s each on 8 vCPUs (AMD EPYC, Intel Xeon).", "vibrations by B3LYP-D4 in C-PCM water, in PySCF, 2 runs (14 to 15 atoms): 192 to 257 s each on 16 vCPUs (AMD EPYC).", "relaxation of the lowest candidates by B3LYP-D4 in C-PCM water, in PySCF, 3 runs (2 to 11 atoms): 16 to 142 s each on 4 vCPUs (AMD EPYC, Intel Xeon).", "vibrations by B3LYP-D4 in C-PCM water, in PySCF, 3 runs (2 to 11 atoms): 7 to 135 s each on 4 vCPUs (AMD EPYC).", "search by a learned potential (OrbMol-v2) plus a model of solvation, 2 runs (2 to 3 atoms): 9 to 51 s each on 4 vCPUs (AMD EPYC).", "def2-TZVPD single points in PySCF, in four functionals in SMD water, and in ωB97M-V also in C-PCM and a vacuum, 3 runs (25 atoms): 622 to 862 s each on 8 vCPUs (AMD EPYC).", "def2-TZVPD single points in PySCF, in four functionals in SMD water, and in ωB97M-V also in C-PCM and a vacuum, 5 runs (2 to 15 atoms): 9 to 275 s each on 4 vCPUs (AMD EPYC)."]}